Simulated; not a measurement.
{"series": "Ions by the loss of NMe2 from M(NMe2)2(OH)2, in the gas", "what_changes": "the central atom, M", "about": "These values are gathered from the members' own records, and the series may have further members that aren't given here. A pair of members is compared in the methods that have both. The methods disagree on it if two put it in opposite orders, each by more than any stated margin, and it's otherwise too close to tell if one is within that margin. Signs are counted likewise. A percentage is null where the mean size is within the margin. Agreement between methods doesn't show that they're right.", "quantities": [{"quantity": "the threshold at 0 K of dissociative attachment, with the electron on what is lost, in eV", "methods_and_checks": ["A threshold is the least energy that an electron has to bring for the parts at rest, with no barrier or resonance calculated, and a negative one means that the step gives out energy. Single points in PySCF, in a triple-zeta basis with diffuse functions (quadruple zeta for CCSD(T)), on ωB97X-D3(BJ) structures, with a shared spin–orbit shift and, unless the value is vertical, zero-point energy. A member may never have been made. Each ion has the lowest form that any start reached. Other isomers weren't searched for, and may lie lower. Thresholds of attachment aren't checked against measurements."], "members": [{"member": "e⁻ + Ti(NMe2)2(OH)2 → Ti(NMe2)(OH)2 + NMe2⁻", "ωB97M-V": 2.45, "PBE0-D3(BJ)": 2.56, "r²SCAN-D4": 2.69, "B2GP-PLYP-D3(BJ)": 2.78}, {"member": "e⁻ + Zr(NMe2)2(OH)2 → Zr(NMe2)(OH)2 + NMe2⁻", "ωB97M-V": 3.2, "PBE0-D3(BJ)": 3.13, "r²SCAN-D4": 3.02, "B2GP-PLYP-D3(BJ)": 3.29}, {"member": "e⁻ + Hf(NMe2)2(OH)2 → Hf(NMe2)(OH)2 + NMe2⁻", "ωB97M-V": 3.52, "PBE0-D3(BJ)": 3.4, "r²SCAN-D4": 3.29, "B2GP-PLYP-D3(BJ)": 3.57}], "agreement": {"margin": 0.05, "all methods": {"on_each_member's_sign": {"agree": 3, "disagree": 0}, "on_each_pair's_order": {"agree": 3, "disagree": 0}}, "PBE0-D3(BJ) against ωB97M-V": {"on_each_member's_sign": {"agree": 3, "disagree": 0}, "on_each_pair's_order": {"agree": 3, "disagree": 0}, "mean_difference": -0.0267, "mean_absolute_difference_as_percent_of_the_mean_size": 3.3, "mean_absolute_difference_in_changes_between_members_as_percent_of_their_mean_size": 21.5}, "r²SCAN-D4 against ωB97M-V": {"on_each_member's_sign": {"agree": 3, "disagree": 0}, "on_each_pair's_order": {"agree": 3, "disagree": 0}, "mean_difference": -0.0567, "mean_absolute_difference_as_percent_of_the_mean_size": 7.1, "mean_absolute_difference_in_changes_between_members_as_percent_of_their_mean_size": 43.9}, "B2GP-PLYP-D3(BJ) against ωB97M-V": {"on_each_member's_sign": {"agree": 3, "disagree": 0}, "on_each_pair's_order": {"agree": 3, "disagree": 0}, "mean_difference": 0.157, "mean_absolute_difference_as_percent_of_the_mean_size": 5.1, "mean_absolute_difference_in_changes_between_members_as_percent_of_their_mean_size": 26.2}}}, {"quantity": "the threshold at 0 K of dissociative ionisation, in eV", "methods_and_checks": ["A threshold is the least energy that an electron has to bring for the parts at rest, with no barrier or resonance calculated, and a negative one means that the step gives out energy. Single points in PySCF, in a triple-zeta basis with diffuse functions (quadruple zeta for CCSD(T)), on ωB97X-D3(BJ) structures, with a shared spin–orbit shift and, unless the value is vertical, zero-point energy. A member may never have been made. Each ion has the lowest form that any start reached. Other isomers weren't searched for, and may lie lower. The check that follows covers only the members that are marked as within it. On 16 measured thresholds of dissociative ionisation (of halomethanes, three hydrides and three carbonyls), ωB97M-V is off by a mean of 0.25 eV (2.1%), which passes the limit of 3% that was set beforehand, as do its trends."], "members": [{"member": "e⁻ + Ti(NMe2)2(OH)2 → Ti(NMe2)(OH)2⁺ + NMe2 + 2 e⁻", "ωB97M-V": 9.57, "PBE0-D3(BJ)": 9.49, "r²SCAN-D4": 9.44, "B2GP-PLYP-D3(BJ)": 9.59}, {"member": "e⁻ + Zr(NMe2)2(OH)2 → Zr(NMe2)(OH)2⁺ + NMe2 + 2 e⁻", "ωB97M-V": 9.51, "PBE0-D3(BJ)": 9.39, "r²SCAN-D4": 9.3, "B2GP-PLYP-D3(BJ)": 9.58}, {"member": "e⁻ + Hf(NMe2)2(OH)2 → Hf(NMe2)(OH)2⁺ + NMe2 + 2 e⁻", "ωB97M-V": 9.92, "PBE0-D3(BJ)": 9.77, "r²SCAN-D4": 9.71, "B2GP-PLYP-D3(BJ)": 9.97}], "agreement": {"margin": 0.05, "all methods": {"on_each_member's_sign": {"agree": 3, "disagree": 0}, "on_each_pair's_order": {"agree": 2, "disagree": 0, "too_close_to_tell": 1}}, "PBE0-D3(BJ) against ωB97M-V": {"on_each_member's_sign": {"agree": 3, "disagree": 0}, "on_each_pair's_order": {"agree": 3, "disagree": 0}, "mean_difference": -0.117, "mean_absolute_difference_as_percent_of_the_mean_size": 1.2, "mean_absolute_difference_in_changes_between_members_as_percent_of_their_mean_size": 17.1}, "r²SCAN-D4 against ωB97M-V": {"on_each_member's_sign": {"agree": 3, "disagree": 0}, "on_each_pair's_order": {"agree": 3, "disagree": 0}, "mean_difference": -0.183, "mean_absolute_difference_as_percent_of_the_mean_size": 1.9, "mean_absolute_difference_in_changes_between_members_as_percent_of_their_mean_size": 19.5}, "B2GP-PLYP-D3(BJ) against ωB97M-V": {"on_each_member's_sign": {"agree": 3, "disagree": 0}, "on_each_pair's_order": {"agree": 2, "disagree": 0, "too_close_to_tell": 1}, "mean_difference": 0.0467, "mean_absolute_difference_as_percent_of_the_mean_size": 0.5, "mean_absolute_difference_in_changes_between_members_as_percent_of_their_mean_size": 12.2}}}, {"quantity": "the threshold at 0 K of dissociative attachment, with the electron on what remains, in eV", "methods_and_checks": ["A threshold is the least energy that an electron has to bring for the parts at rest, with no barrier or resonance calculated, and a negative one means that the step gives out energy. Single points in PySCF, in a triple-zeta basis with diffuse functions (quadruple zeta for CCSD(T)), on ωB97X-D3(BJ) structures, with a shared spin–orbit shift and, unless the value is vertical, zero-point energy. A member may never have been made. Each ion has the lowest form that any start reached. Other isomers weren't searched for, and may lie lower. Thresholds of attachment aren't checked against measurements."], "members": [{"member": "e⁻ + Ti(NMe2)2(OH)2 → Ti(NMe2)(OH)2⁻ + NMe2", "note": "The methods disagree on the spin of Ti(NMe2)(OH)2⁻: the triplet is lower in PBE0-D3(BJ), by up to 0.04 eV. The relaxed Ti(NMe2)(OH)2⁻ is taken as the singlet in every method.", "ωB97M-V": 2.87, "PBE0-D3(BJ)": 3.01, "r²SCAN-D4": 3.06, "B2GP-PLYP-D3(BJ)": 3.18}, {"member": "e⁻ + Zr(NMe2)2(OH)2 → Zr(NMe2)(OH)2⁻ + NMe2", "ωB97M-V": 3.49, "PBE0-D3(BJ)": 3.38, "r²SCAN-D4": 3.3, "B2GP-PLYP-D3(BJ)": 3.48}, {"member": "e⁻ + Hf(NMe2)2(OH)2 → Hf(NMe2)(OH)2⁻ + NMe2", "ωB97M-V": 3.64, "PBE0-D3(BJ)": 3.48, "r²SCAN-D4": 3.44, "B2GP-PLYP-D3(BJ)": 3.66}], "agreement": {"margin": 0.05, "all methods": {"on_each_member's_sign": {"agree": 3, "disagree": 0}, "on_each_pair's_order": {"agree": 3, "disagree": 0}}, "PBE0-D3(BJ) against ωB97M-V": {"on_each_member's_sign": {"agree": 3, "disagree": 0}, "on_each_pair's_order": {"agree": 3, "disagree": 0}, "mean_difference": -0.0433, "mean_absolute_difference_as_percent_of_the_mean_size": 4.1, "mean_absolute_difference_in_changes_between_members_as_percent_of_their_mean_size": 39.0}, "r²SCAN-D4 against ωB97M-V": {"on_each_member's_sign": {"agree": 3, "disagree": 0}, "on_each_pair's_order": {"agree": 3, "disagree": 0}, "mean_difference": -0.0667, "mean_absolute_difference_as_percent_of_the_mean_size": 5.8, "mean_absolute_difference_in_changes_between_members_as_percent_of_their_mean_size": 50.6}, "B2GP-PLYP-D3(BJ) against ωB97M-V": {"on_each_member's_sign": {"agree": 3, "disagree": 0}, "on_each_pair's_order": {"agree": 3, "disagree": 0}, "mean_difference": 0.107, "mean_absolute_difference_as_percent_of_the_mean_size": 3.4, "mean_absolute_difference_in_changes_between_members_as_percent_of_their_mean_size": 41.6}}}]}